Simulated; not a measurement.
{"formula": "LuNi4B", "space_group": "P6/mmm", "property": "dilute substitutional solute", "of": {"solute": "Te"}, "method": {"name": "r²SCAN supercell, relaxed in a fixed cell and corrected for its strain", "program": "dft", "known_error": "In pure non-magnetic metals, plain r²SCAN missed 22 measured heats of solution by 0.13 eV on average and up to 0.5, 32 changes of volume by 0.6 Å³ and up to 3.8, with transition metals' the worst, and 18 bindings with a vacancy by 0.07 eV and up to 0.2, and all three heats at saturation were 0.3 to 0.7 eV too high; no compound was checked."}, "notes": ["One atom of Te took the place of one of Ni or Lu or B in a supercell of 96 atoms that repeats every 9.8 Å, and the atoms were relaxed in the fixed cell. Each of five unlike sites was calculated.", "An element's sites are numbered in the order in which the structure lists them."], "structure": {"cell": {"a": 4.883, "c": 6.868}, "sites": [["Lu", "1a", 0, 0, 0], ["Lu", "1b", 0, 0, 0.5], ["Ni", "2c", "1/3", "2/3", 0], ["Ni", "6i", 0.5, 0, 0.2906], ["B", "2d", "1/3", "2/3", 0.5]], "relaxed_in": "r²SCAN", "starting_structure": "a calculated one from the Materials Project"}, "values": {"replaces": "Ni", "site": ["Ni", "2c", "1/3", "2/3", 0], "heat_of_solution_from_its_element_eV": -0.09, "chemical_potential_of_the_replaced_atom_for_that_heat_from_its_element_eV": -0.3, "heat_of_solution_at_saturation_eV": 1.5, "change_of_volume_Å3_per_solute_atom": 11.9}, "ground_state": {"method": "r²SCAN", "program": "dft", "energy_above_hull_meV_per_atom": 0, "magnetic_order": "none"}, "notes_on_the_results": {"notes": ["Its heat of solution on Ni1 is −0.09 eV, counted from trigonal Te (space group P3_121), so dissolving it gives off heat. That is for the growth of the host that favours the solute most, with a chemical potential, counted from the element at 0 K, of −0.30 eV for Ni, in equilibrium with solid LuNi₂B₂ (structure by analogy) and solid Lu₃Ni₇B₂ from the Materials Project. The heat would be 1.03 eV on Lu1, 2.15 eV on Ni2, 2.23 eV on Lu2 and 3.00 eV on B, in the growth that favours each. So those differences needn't be site preferences. The Te prefers the site of Ni1 to that of Lu1 by 2.00 eV where the host is grown poorest in Ni, the site of Ni1 to that of Lu1 by 0.82 eV where it is poorest in Lu, and the site of Ni1 to that of Lu1 by 1.36 eV where it is poorest in B. At saturation the heat on Ni1 is 1.50 eV, with chemical potentials, counted from the elements at 0 K, of −1.39 eV for Te and −0.09 eV for Ni, in equilibrium with solid Lu₂Te₃ from the Materials Project, solid Lu₂Ni₂₁B₆ from the Materials Project and solid LuNi₁₂B₆ (structure by analogy). That heat depends on how stable solid LuNi₁₂B₆ really is, for which only a predicted structure was used. The higher the heat at saturation, the less dissolves.", "With the Te on Ni1, relaxing moves the nearest atoms: 9 Ni by 0.06 Å outwards on average; 3 Lu by 0.19 Å outwards. The Te stays on the site, and as nearest neighbours has 9 Ni at 2.52 to 2.84 Å and 3 Lu at 3.01 Å. By the cell's stress and the host's bulk modulus, each atom of Te would swell the crystal by 11.9 Å³, or 101% of a mean atom's volume. For the fixed cell's strain, 0.05 eV has been taken off its energy there. For a large misfit, larger cells changed the heats by up to 0.2 eV in our three tests, and may change them by more. This state has no moments, and no run started with one on the solute.", "On Lu1 the Te would change the volume by +1.5 Å³, and has 18 Ni at 2.73 to 3.22 Å. On Ni2 it would change the volume by +13.1 Å³, and has 6 Ni at 2.37 to 2.53 Å and 2 B at 2.51 Å. On Lu2 it would change the volume by +2.1 Å³, and has 12 Ni at 2.83 Å, 6 B at 2.94 Å and 2 Lu at 3.33 Å. On B it would change the volume by +21.9 Å³, and has 6 Ni at 2.31 Å.", "No site between the atoms was calculated. Each cell was relaxed again after the Te had been pushed 0.3 Å off its place, so that no symmetry could hold it. That gained no more than 0.02 eV. A lower form may still have been missed. Zero-point motion and the entropy of vibrations are left out."]}, "run_times": {"this_property": ["Choice of a supercell: 2 s on 16 vCPUs (Intel Xeon).", "r²SCAN single point, 3 runs (12 atoms, 1,440 k-points): 38 to 42 s each on 4 vCPUs (Intel Xeon), summing to 2.0 min.", "r²SCAN single point, 10 runs (96 atoms): from 75 s (18 k-points, spin-polarised) to 8.2 min (180 k-points) on 16 vCPUs (Intel Xeon), summing to 40 min.", "r²SCAN relaxation in a fixed cell, 15 runs (96 atoms, 18 k-points): from 43 s to 6.1 min (both of those: 5 steps) on 16 vCPUs, summing to 39 min.", "Together these used 21 vCPU-hours.", "Its runs, timed or not, include those on the perfect crystal, but not any shared ones behind its elements' energies and its competing phases."]}}